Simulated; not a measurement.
{"formula": "La2Ni4SbP3", "space_group": "P-4m2", "property": "Mössbauer parameters", "of": {"nucleus": "121Sb"}, "method": {"name": "r²SCAN", "program": "dft", "known_error": "In our tests its isomer shifts missed 16 measured ones by 0.5 mm/s on average, and its quadrupole couplings missed 83 measured ones of various elements, three of them Sb's, by 10% in the median."}, "notes": ["The parameters are for atoms at rest. Velocities are for the γ ray of 37.13 keV. The coupling is eQVzz, for the ground level's tabulated quadrupole moment Q of −543 mb (Stone, IAEA, INDC(NDS)-0833, 2021).", "The isomer shift is against InSb, from the density at the nucleus by a straight line that is fitted to the measured shifts of 16 sites. In our tests that line put InSb itself at +0.47 mm/s, and not at zero. How well it ranks similar crystals hasn't been tested.", "Spin–orbit coupling is left out, which can move the gradients at and beside Sb. In our tests it moved some heavy elements' by next to nothing, and Bi's in Bi₂Se₃ by over half."], "values": {"sites": {"Sb": {"isomer_shift_mm_per_s": 0.32, "quadrupole_coupling_mm_per_s": 11.37, "Vzz_1e21_V_per_m2": -25.9, "asymmetry": 0, "Vzz_axis": "along c"}}}, "structure": {"cell": {"a": 4.169, "c": 9.539}, "sites": [["La", "2g", 0, 0.5, 0.233], ["Ni", "1a", 0, 0, 0], ["Ni", "1b", 0.5, 0.5, 0], ["Ni", "2g", 0, 0.5, 0.6351], ["Sb", "1c", 0.5, 0.5, 0.5], ["P", "1d", 0, 0, 0.5], ["P", "2g", 0, 0.5, 0.8782]], "relaxed_in": "r²SCAN", "starting_structure": "a calculated one from the Alexandria database"}, "ground_state": {"method": "r²SCAN", "program": "dft", "energy_above_hull_meV_per_atom": 125, "magnetic_order": "none"}, "notes_on_the_results": {"notes": ["By Löwdin's projections, Sb's valence shell holds 1.57 s and 3.40 p electrons, of which the p orbital along the axis of Vzz holds 1.29 electrons, and the two across it 1.05 each on average. These counts move charge from anions to cations, so they compare only between sites with like neighbours, and to about 0.03 electron. In our tests such counts followed large changes of a gradient, but not always those of about 10%. In a few test crystals an s electron was worth about −19 mm/s of shift, and a p electron +1."]}, "run_times": {"this_property": ["r²SCAN single point with electric field gradients (10 atoms, 2,352 k-points): 46 s on 16 vCPUs (Intel Xeon).", "r²SCAN single point with electric field gradients (10 atoms, 1,152 k-points): 1.9 min on 4 vCPUs (Intel Xeon).", "r²SCAN single point (10 atoms, 576 k-points): 78 s on 4 vCPUs (Intel Xeon).", "Together these used 25 vCPU-minutes."]}}